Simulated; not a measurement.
{"case": "N in place of Si at the interface of C54-TiSi₂(111) on Si(001)", "method": "The results below are calculated by density functional theory, and not measured. Each follows the name of its functional. The learned potential PET-MAD relaxed 311 starting structures. From its lowest, undistorted sites, forms found in other regions and displacements of the best, r²SCAN in our DFT code (PAW, 500 eV, Gaussian smearing of 0.1 eV) relaxed 45 to 0.02 eV/Å on a shifted 3×2 k-mesh, and gave the listed sites' values on 6×4. The slab has a dipole correction. Its two ends are held, at the distance that PET-MAD's relaxation or else the clean cell gave, unless r²SCAN's stress across it was over 0.3 GPa and so reset that. HSE06, also in our DFT code, ran on the whole cell at r²SCAN's structures. Its value is its difference from r²SCAN on 2×1, added to r²SCAN's. Taking that on 2×1 with another shift instead moves the energies and shifts that are given by up to 0.03 eV. For 1 of HSE06's sites our DFT code warned that a state with a gap or unpaired electrons might lie lower, which wasn't pursued. Band edges are the bulk crystal's in the same functional, placed in the cell by the potential at its atoms. A site has spin only where a moment is given. Nothing has spin–orbit coupling.", "check_against_measurements": "This method failed its check against measurements: r²SCAN missed 14 segregation and partition energies at silicides and germanides by 0.46 eV (root mean square), against 0.28 eV for guessing zero, though nearly all of those rest on one study each and about half weren't at equilibrium. Its shifts at the lowest site missed 22 measured changes in the effective barrier, mostly at unknown densities of dopant, by 0.26 eV, against 0.29 eV for guessing no change, and had the right sign for only 11 of the 15 that were 0.1 eV or more. No measurement tested the segregation energy from the semiconductor's interior, which site is lowest, the barriers themselves, or any value in HSE06 or at the lower density.", "numerical_checks": "In 24 cases at contacts, r²SCAN single points in VASP came within 0.08 eV of our DFT code's for one segregation energy each and any shift, and a finer k-mesh moved those by up to 0.04 eV. A longer search found no lower site for that energy but for a form of Se in Si that only a dense sheet can take. A slab thinner by a fifth moved four dopants' energies at one contact by up to 0.07 eV from the semiconductor's interior and 0.13 eV from the metal's.", "limits": "This is one ordered interface at 0 K, with one dopant atom in each cell. It has no steps, dislocations, vacancies, clusters or second phases, which can dominate a real sample, and nothing tests whether so much of the dopant would dissolve.", "interface": "Calculated figures here are r²SCAN's, unless another method is named. C54-TiSi₂ (space group Fddd, with a = 8.23, b = 4.78 and c = 8.52 Å before straining) is laid with its (111) face on Si(001), and its [1 0 −1] direction along the semiconductor's [1 1 0]. The semiconductor has r²SCAN's own lattice, and the contact is strained to fit it, by −2.5% along that direction and +1.2% across it, with a shear strain of 1.3%. That leaves it under a mean compression of 1.7 GPa, which a relaxed film lacks. That stress raises a dopant's energy inside the contact by about 0.05 eV for each 5 Å³ that it adds, and does the opposite for one that shrinks the crystal. This orientation was picked because it fits a small cell, and needn't be the one in which a real film grows. The Si ends in a plane of 6 Si, with 2 bonds between those atoms. The next plane has 1 Si, and the one over it 4 Ti and 3 Si. At the interface, 1 Si lies off the contact's own sites, and is counted with it. The bonds from the semiconductor to the contact, up to 1.2 times the sum of the covalent radii, are 19 Si–Ti of 2.52 to 3.12 Å and 5 Si–Si of 2.36 to 2.57 Å. The slab has 30 Å of the semiconductor under 16 Å of the contact. The contact's far face is held on the strained crystal's sites, and is bare. Hydrogen closes every bond of the semiconductor's far face. The learned potential PET-MAD searched over where each crystal ends and how the two lie, with single atoms of Ti and Si added or removed, and r²SCAN relaxed 10 of its lowest structures. The lowest of those was taken. Short anneals with that potential then found no lower arrangement of the same atoms. The search may have missed a lower structure, and kept only abrupt ones, so any mixing or further reaction of the two crystals is left out. The structure wasn't compared with a measured one.", "definitions": "The segregation energy is that of the cell with N on the lowest site found at the interface, less that with it on the lowest found in one side's interior, both in place of Si. It is negative where the dopant prefers the interface, which reaches from about 4.0 Å under the boundary to 3.9 Å over it. The boundary is the height at which Si, below, meets C54-TiSi₂. The energies in sites count from that lowest site at the interface. Every cell is neutral and has one dopant, so in an interior too the dopants form a sheet. Its carriers can pass to the other side, 1 to 2 nm away, so that reference isn't a bulk crystal's at a set Fermi level. The shift is the doped cell's barrier for electrons less the clean cell's, from the electrostatic potential at the deep atoms of each side, so that it includes any band bending in the first 1 to 2 nm. The barrier for holes changes by as much the other way. A barrier lies between the Fermi level and a band edge of bulk Si, and is negative where the Fermi level is in that band. N was also tried in place of Ti or as an interstitial, with DFT only where the potential put that near the lowest. Sites that replace different atoms are compared at the chemical potentials that the crystals Si and TiSi₂ set.", "warnings": ["HSE06 had a coarse k-mesh here, on which other contacts' shifts were up to about 0.1 eV off.", "There is no value at a lower density, so how far the results are from a lone dopant's is untested.", "Some of these results are doubtful; see the notes after them."], "dopant_density_in_1e14_per_cm2": 1.12, "segregation_energy_eV": {"from the interior of Si": {"r2SCAN": -2.49, "HSE06": null}, "from the interior of C54-TiSi₂": {"r2SCAN": -2.95, "HSE06": -3.27}}, "electron_barrier_shift_eV": {"r2SCAN": 0.08, "HSE06": 0.1}, "lowest_site_at_the_interface": {"relaxed_in": "r2SCAN", "place": "the first atomic layer of Si", "sort": "in place of Si", "height_over_the_boundary_A": -0.1, "neighbours": "2 Si at 1.79 Å and 2 Ti at 2.05 to 2.13 Å", "replaces_atom": 138, "moved_off_that_site_A": 0.9, "largest_move_of_another_atom_A": 0.7}, "partition_energy_eV": {"inside C54-TiSi₂ less inside Si": {"r2SCAN": 0.46, "HSE06": null}}, "barriers_eV": {"r2SCAN": {"clean": {"for electrons": 0.34, "for holes": 0.44}, "doped": {"for electrons": 0.42, "for holes": 0.36}}, "HSE06": {"clean": {"for electrons": 0.49, "for holes": 0.66}, "doped": {"for electrons": 0.59, "for holes": 0.56}}}, "over_all_sorts_of_site_in_r2SCAN": {"lowest_sort": {"at the interface": "as an interstitial", "inside Si": "as an interstitial", "inside C54-TiSi₂": "as an interstitial"}, "segregation_energy_eV": {"from the interior of Si": -2.42, "from the interior of C54-TiSi₂": -2.21}, "electron_barrier_shift_eV": 0.04}, "sites": [{"relaxed_in": "r2SCAN", "place": "the interior of Si", "sort": "as an interstitial", "height_over_the_boundary_A": -15.5, "neighbours": "3 Si at 1.72 to 1.77 Å", "largest_move_of_another_atom_A": 0.7, "moment_muB": {"r2SCAN": 1.0}, "counts_as_the_interface": false, "energy_eV": {"r2SCAN": 2.35}, "raises_the_upper_ends_levels_against_the_lowers_by_eV": {"r2SCAN": 0.1}}, {"relaxed_in": "r2SCAN", "place": "the interior of Si", "sort": "in place of Si", "height_over_the_boundary_A": -14.1, "neighbours": "4 Si at 1.98 to 2.07 Å", "replaces_atom": 98, "counts_as_the_interface": false, "energy_eV": {"r2SCAN": 2.62}}, {"relaxed_in": "r2SCAN", "place": "the interior of Si", "sort": "in place of Si", "height_over_the_boundary_A": -13.8, "neighbours": "3 Si at 1.83 to 1.85 Å", "replaces_atom": 98, "moved_off_that_site_A": 0.5, "moment_muB": {"r2SCAN": 1.0}, "counts_as_the_interface": false, "energy_eV": {"r2SCAN": 2.49, "HSE06": null}}, {"relaxed_in": "r2SCAN", "place": "the seventh atomic layer of Si", "sort": "in place of Si", "height_over_the_boundary_A": -8.4, "neighbours": "3 Si at 1.83 to 1.84 Å", "replaces_atom": 102, "moved_off_that_site_A": 0.5, "moment_muB": {"r2SCAN": 1.0}, "counts_as_the_interface": false, "energy_eV": {"r2SCAN": 2.35}}, {"relaxed_in": "r2SCAN", "place": "the third atomic layer of Si", "sort": "in place of Si", "height_over_the_boundary_A": -3.9, "neighbours": "3 Si at 1.78 to 1.84 Å", "replaces_atom": 128, "moved_off_that_site_A": 0.8, "largest_move_of_another_atom_A": 0.8, "counts_as_the_interface": true, "energy_eV": {"r2SCAN": 0.88, "HSE06": 0.81}, "electron_barrier_shift_eV": {"r2SCAN": 0.01, "HSE06": 0.01}}, {"relaxed_in": "r2SCAN", "place": "the first atomic layer of Si", "sort": "in place of Si", "height_over_the_boundary_A": -0.8, "neighbours": "3 Si at 1.79 to 1.91 Å and 1 Ti at 2.12 Å", "replaces_atom": 142, "moved_off_that_site_A": 0.6, "counts_as_the_interface": true, "energy_eV": {"r2SCAN": 0.34}, "electron_barrier_shift_eV": {"r2SCAN": -0.07}}, {"relaxed_in": "r2SCAN", "place": "the interface", "sort": "in place of Si", "height_over_the_boundary_A": -0.4, "neighbours": "2 Si at 1.72 to 1.74 Å and 1 Ti at 1.92 Å", "replaces_atom": 184, "moved_off_that_site_A": 1.4, "counts_as_the_interface": true, "energy_eV": {"r2SCAN": 0.47}, "electron_barrier_shift_eV": {"r2SCAN": 0.11}}, {"relaxed_in": "r2SCAN", "place": "the interface", "sort": "as an interstitial", "height_over_the_boundary_A": -0.4, "neighbours": "2 Si at 1.74 to 1.75 Å and 2 Ti at 2.08 to 2.52 Å", "counts_as_the_interface": true, "energy_eV": {"r2SCAN": -0.07, "HSE06": -0.14}, "electron_barrier_shift_eV": {"r2SCAN": 0.04, "HSE06": 0.05}}, {"relaxed_in": "r2SCAN", "place": "the first atomic layer of Si", "sort": "in place of Si", "height_over_the_boundary_A": -0.1, "neighbours": "2 Si at 1.79 Å and 2 Ti at 2.05 to 2.13 Å", "replaces_atom": 138, "moved_off_that_site_A": 0.9, "largest_move_of_another_atom_A": 0.7, "counts_as_the_interface": true, "energy_eV": {"r2SCAN": 0.0, "HSE06": 0.0}, "electron_barrier_shift_eV": {"r2SCAN": 0.08, "HSE06": 0.1}}, {"relaxed_in": "r2SCAN", "place": "the first atomic layer of C54-TiSi₂", "sort": "in place of Si", "height_over_the_boundary_A": 0.2, "neighbours": "3 Si at 1.78 to 1.97 Å and 1 Ti at 2.06 Å", "replaces_atom": 184, "moved_off_that_site_A": 0.9, "counts_as_the_interface": true, "energy_eV": {"r2SCAN": 0.46}, "electron_barrier_shift_eV": {"r2SCAN": 0.02}}, {"relaxed_in": "r2SCAN", "place": "the interior of C54-TiSi₂", "sort": "as an interstitial", "height_over_the_boundary_A": 6.4, "neighbours": "3 Si at 1.80 to 1.93 Å and 2 Ti at 1.91 to 2.28 Å", "counts_as_the_interface": false, "energy_eV": {"r2SCAN": 2.22}}, {"relaxed_in": "r2SCAN", "place": "the interior of C54-TiSi₂", "sort": "as an interstitial", "height_over_the_boundary_A": 7.3, "neighbours": "2 Si at 1.76 to 1.79 Å and 2 Ti at 1.89 to 2.02 Å", "counts_as_the_interface": false, "energy_eV": {"r2SCAN": 2.14}}, {"relaxed_in": "r2SCAN", "place": "the interior of C54-TiSi₂", "sort": "in place of Si", "height_over_the_boundary_A": 8.8, "neighbours": "1 Si at 1.81 Å and 3 Ti at 1.92 to 2.37 Å", "replaces_atom": 194, "moved_off_that_site_A": 1.1, "counts_as_the_interface": false, "energy_eV": {"r2SCAN": 2.95, "HSE06": 3.27}}, {"relaxed_in": "r2SCAN", "place": "the interior of C54-TiSi₂", "sort": "in place of Si", "height_over_the_boundary_A": 10.1, "neighbours": "1 Si at 1.80 Å and 3 Ti at 1.88 to 2.24 Å", "replaces_atom": 194, "moved_off_that_site_A": 1.2, "counts_as_the_interface": false, "energy_eV": {"r2SCAN": 3.01}}], "change_in_an_electrons_potential_energy": {"about": "In r²SCAN, with the dopant on that lowest site: the median over the other atoms in slices of 4 Å, against the deep atoms of Si.", "height_over_the_boundary_A": [-30, -26, -22, -18, -14, -10, -6, -2, 2, 6, 10, 14], "eV": [0.0, 0.0, 0.0, 0.0, 0.0, 0.0, 0.01, 0.01, -0.1, -0.08, -0.08, -0.08]}, "why_null": ["For HSE06's segregation energy from Si, HSE06's partition energy and an energy in sites: the metal took on a moment far from the dopant, which the clean cell wasn't allowed."], "structures": {"about": "Cartesian positions in Å, both relaxed in r²SCAN. The doped one has the lowest site at the interface, and began from PET-MAD's relaxed structure. Atoms count from 1.", "cell": [[7.6993, 0.0, 0.0], [0.0, 11.5489, 0.0], [0.0, 0.0, 60.6625]], "boundary_z": 38.3, "held_atoms": [1, 2, 9, 10, 17, 18, 25, 26, 33, 34, 41, 42, 49, 50, 51, 52, 53, 54, 55, 56, 57, 58, 59, 60, 203, 204, 205, 206, 219, 220, 221, 222, 235, 236, 237, 238, 251, 252, 253, 254], "clean": ["Si 1.613 9.619 7.873", "Si 1.961 11.544 9.159", "Si 3.881 7.694 10.517", "Si 3.844 9.618 11.877", "Si 5.769 5.768 13.237", "Si 5.772 7.693 14.598", "Si 7.697 3.843 15.958", "Si 7.697 5.767 17.319", "Si 1.613 1.920 7.873", "Si 1.961 3.844 9.159", "Si 3.881 11.543 10.518", "Si 3.844 1.919 11.877", "Si 5.769 9.618 13.237", "Si 5.772 11.542 14.598", "Si 7.697 7.692 15.958", "Si 7.697 9.617 17.319", "Si 1.613 5.769 7.873", "Si 1.961 7.694 9.159", "Si 3.881 3.844 10.517", "Si 3.844 5.769 11.877", "Si 5.769 1.918 13.237", "Si 5.772 3.843 14.597", "Si 7.697 11.542 15.958", "Si 7.697 1.918 17.319", "Si 5.462 9.619 7.874", "Si 5.810 11.544 9.159", "Si 0.032 7.694 10.517", "Si 7.694 9.618 11.877", "Si 1.920 5.768 13.237", "Si 1.922 7.693 14.597", "Si 3.847 3.843 15.957", "Si 3.847 5.767 17.319", "Si 5.462 1.920 7.873", "Si 5.811 3.844 9.159", "Si 0.032 11.543 10.517", "Si 7.694 1.919 11.877", "Si 1.920 9.618 13.237", "Si 1.922 11.542 14.597", "Si 3.847 7.692 15.958", "Si 3.847 9.617 17.319", "Si 5.462 5.769 7.874", "Si 5.810 7.694 9.159", "Si 0.032 3.844 10.517", "Si 7.694 5.769 11.877", "Si 1.920 1.918 13.237", "Si 1.922 3.843 14.597", "Si 3.847 11.542 15.958", "Si 3.847 1.918 17.318", "H 0.140 9.620 7.670", "H 2.180 9.618 6.500", "H 0.139 1.919 7.671", "H 2.179 1.920 6.500", "H 0.139 5.769 7.670", "H 2.180 5.769 6.500", "H 6.028 9.619 6.500", "H 3.989 9.619 7.672", "H 3.989 1.919 7.672", "H 6.028 1.919 6.500", "H 6.028 5.769 6.500", "H 3.989 5.769 7.673", "Si 1.922 1.918 18.679", "Si 1.922 3.842 20.042", "Si 3.847 11.541 21.400", "Si 3.848 1.915 22.763", "Si 5.773 9.617 24.120", "Si 5.771 11.537 25.488", "Si 7.699 7.697 26.848", "Si 7.698 9.619 28.219", "Si 1.932 5.773 29.555", "Si 1.918 7.683 30.941", "Si 3.842 3.825 32.275", "Si 1.922 5.766 18.680", "Si 1.922 7.691 20.041", "Si 3.847 3.842 21.404", "Si 3.848 5.766 22.766", "Si 5.772 1.914 24.126", "Si 5.774 3.837 25.489", "Si 7.696 11.537 26.847", "Si 0.001 1.908 28.211", "Si 1.924 9.614 29.587", "Si 1.938 11.531 30.966", "Si 3.855 7.686 32.285", "Si 1.922 9.616 18.680", "Si 1.923 11.542 20.039", "Si 3.847 7.690 21.402", "Si 3.847 9.617 22.761", "Si 5.773 5.765 24.128", "Si 5.775 7.696 25.483", "Si 0.002 3.836 26.849", "Si 0.001 5.767 28.201", "Si 1.923 1.901 29.579", "Si 1.928 3.847 30.904", "Si 3.872 0.005 32.345", "Si 5.771 1.918 18.679", "Si 5.771 3.842 20.041", "Si 7.696 11.542 21.398", "Si 7.696 1.914 22.763", "Si 1.921 9.619 24.119", "Si 1.923 11.538 25.488", "Si 3.843 7.698 26.831", "Si 3.843 9.607 28.213", "Si 5.761 5.772 29.539", "Si 5.775 7.672 30.925", "Si 7.695 3.896 32.238", "Si 5.772 5.767 18.680", "Si 5.772 7.691 20.041", "Si 7.696 3.840 21.403", "Si 7.696 5.765 22.763", "Si 1.922 1.913 24.123", "Si 1.921 3.838 25.482", "Si 3.847 11.536 26.853", "Si 3.846 1.913 28.212", "Si 5.768 9.608 29.574", "Si 5.761 11.537 30.927", "Si 7.689 7.646 32.308", "Si 5.771 9.616 18.679", "Si 5.771 11.542 20.038", "Si 7.696 7.691 21.402", "Si 7.696 9.619 22.759", "Si 1.921 5.765 24.123", "Si 1.918 7.695 25.477", "Si 3.844 3.836 26.844", "Si 3.842 5.775 28.182", "Si 5.775 1.917 29.570", "Si 5.760 3.863 30.905", "Si 7.678 11.518 32.282", "Si 3.830 5.750 33.620", "Si 5.869 1.981 35.017", "Si 5.734 3.862 36.501", "Si 0.124 11.241 37.838", "Si 3.899 9.591 33.672", "Si 5.705 5.711 35.012", "Si 5.696 7.583 36.441", "Si 7.649 4.513 37.838", "Si 3.860 1.950 33.712", "Si 5.806 9.567 35.093", "Si 5.909 0.021 36.325", "Si 0.091 7.155 37.721", "Si 0.005 5.739 33.724", "Si 1.812 1.990 34.929", "Si 1.864 3.818 36.444", "Si 3.823 0.622 37.142", "Si 7.676 9.575 33.644", "Si 1.980 5.737 35.074", "Si 1.965 7.712 36.377", "Si 3.824 2.926 37.617", "Si 7.666 1.963 33.528", "Si 1.930 9.582 34.946", "Si 1.792 0.007 36.178", "Si 3.771 7.650 37.939", "Ti 1.725 3.331 39.183", "Ti 4.665 9.131 40.071", "Si 3.154 7.198 40.528", "Si 3.262 5.378 38.974", "Si 2.482 4.306 41.379", "Ti 2.464 0.499 42.938", "Ti 5.565 6.344 43.834", "Si 4.046 4.374 44.209", "Si 4.740 5.311 41.680", "Si 3.982 2.467 42.602", "Ti 5.539 0.287 39.170", "Ti 0.909 6.141 40.026", "Si 6.990 4.340 40.477", "Si 7.066 2.334 39.066", "Si 6.293 1.379 41.383", "Ti 6.310 9.157 42.975", "Ti 1.717 3.456 43.843", "Si 0.180 1.515 44.238", "Si 0.859 2.430 41.706", "Si 0.127 11.156 42.688", "Ti 1.539 9.011 39.182", "Ti 4.736 3.364 40.068", "Si 3.208 1.419 40.447", "Si 3.116 11.001 39.068", "Si 2.390 10.050 41.391", "Ti 2.454 6.279 42.959", "Ti 5.562 0.557 43.862", "Si 4.027 10.153 44.234", "Si 4.690 11.066 41.708", "Si 3.981 8.251 42.633", "Ti 5.570 6.324 39.160", "Ti 0.888 0.459 40.163", "Si 7.080 10.033 40.670", "Si 6.706 9.175 38.554", "Si 6.286 7.250 41.322", "Ti 6.304 3.389 42.945", "Ti 1.711 9.206 43.854", "Si 0.184 7.255 44.225", "Si 0.868 8.129 41.669", "Si 0.132 5.358 42.611", "Si 3.283 1.521 45.115", "Ti 3.290 9.270 46.703", "Ti 6.403 3.544 47.595", "Si 4.872 1.588 47.964", "Si 5.558 2.528 45.438", "Si 4.819 11.232 46.355", "Si 4.126 10.286 48.872", "Ti 4.119 6.479 50.450", "Ti 7.243 0.750 51.350", "Si 5.714 10.343 51.711", "Si 6.411 11.287 49.181", "Si 5.654 8.439 50.104", "Si 4.971 7.536 52.580", "Ti 4.974 3.731 54.163", "Si 7.246 8.537 52.907", "Si 6.501 5.692 53.809", "Si 7.137 10.178 45.141", "Ti 7.141 6.381 46.703", "Ti 2.553 0.657 47.596", "Si 1.024 10.248 47.968", "Si 1.709 11.179 45.443", "Si 0.969 8.343 46.348", "Si 0.275 7.399 48.870", "Ti 0.271 3.592 50.449", "Ti 3.393 9.412 51.350", "Si 1.865 7.455 51.710", "Si 2.560 8.399 49.181", "Si 1.805 5.549 50.106", "Si 1.121 4.649 52.580", "Ti 1.124 0.843 54.163", "Si 3.396 5.649 52.907", "Si 2.651 2.805 53.809", "Si 3.284 7.298 45.125", "Ti 3.294 3.498 46.695", "Ti 6.403 9.315 47.602", "Si 4.873 7.357 47.967", "Si 5.558 8.289 45.449", "Si 4.818 5.463 46.340", "Si 4.127 4.511 48.867", "Ti 4.120 0.705 50.452", "Ti 7.243 6.523 51.352", "Si 5.715 4.566 51.711", "Si 6.410 5.513 49.181", "Si 5.655 2.664 50.102", "Si 4.971 1.762 52.580", "Ti 4.974 9.505 54.163", "Si 7.246 2.762 52.907", "Si 6.501 11.466 53.809", "Si 7.133 4.417 45.113", "Ti 7.140 0.613 46.700", "Ti 2.555 6.428 47.599", "Si 1.020 4.477 47.970", "Si 1.712 5.407 45.443", "Si 0.973 2.573 46.355", "Si 0.277 1.624 48.869", "Ti 0.271 9.368 50.449", "Ti 3.395 3.637 51.348", "Si 1.866 1.680 51.710", "Si 2.560 2.625 49.179", "Si 1.805 11.325 50.103", "Si 1.121 10.423 52.580", "Ti 1.124 6.618 54.163", "Si 3.396 11.424 52.907", "Si 2.651 8.579 53.809"], "doped": ["Si 1.613 9.619 7.960", "Si 1.961 11.544 9.246", "Si 3.877 7.692 10.608", "Si 3.826 9.616 11.970", "Si 5.747 5.765 13.333", "Si 5.738 7.689 14.696", "Si 7.659 3.838 16.060", "Si 7.647 5.762 17.425", "Si 1.613 1.920 7.961", "Si 1.961 3.844 9.246", "Si 3.877 11.541 10.608", "Si 3.826 1.917 11.970", "Si 5.747 9.614 13.333", "Si 5.738 11.538 14.696", "Si 7.659 7.687 16.060", "Si 7.647 9.611 17.424", "Si 1.613 5.769 7.961", "Si 1.961 7.694 9.246", "Si 3.878 3.842 10.608", "Si 3.826 5.766 11.970", "Si 5.747 1.915 13.333", "Si 5.738 3.839 14.696", "Si 7.659 11.536 16.060", "Si 7.647 1.912 17.423", "Si 5.462 9.619 7.961", "Si 5.810 11.544 9.246", "Si 0.028 7.692 10.608", "Si 7.676 9.616 11.970", "Si 1.897 5.765 13.333", "Si 1.888 7.689 14.697", "Si 3.810 3.838 16.059", "Si 3.798 5.762 17.424", "Si 5.462 1.920 7.961", "Si 5.811 3.844 9.246", "Si 0.028 11.541 10.608", "Si 7.676 1.917 11.970", "Si 1.897 9.614 13.333", "Si 1.888 11.538 14.697", "Si 3.810 7.687 16.060", "Si 3.798 9.611 17.423", "Si 5.462 5.769 7.961", "Si 5.810 7.694 9.246", "Si 0.028 3.842 10.608", "Si 7.676 5.766 11.970", "Si 1.897 1.915 13.333", "Si 1.888 3.839 14.696", "Si 3.810 11.536 16.060", "Si 3.798 1.912 17.422", "H 0.140 9.620 7.757", "H 2.180 9.619 6.587", "H 0.139 1.919 7.758", "H 2.179 1.920 6.588", "H 0.139 5.769 7.758", "H 2.180 5.769 6.588", "H 6.028 9.619 6.588", "H 3.989 9.619 7.760", "H 3.989 1.920 7.759", "H 6.028 1.920 6.588", "H 6.028 5.769 6.588", "H 3.989 5.769 7.760", "Si 1.870 1.911 18.786", "Si 1.858 3.834 20.151", "Si 3.778 11.533 21.514", "Si 3.766 1.906 22.880", "Si 5.690 9.609 24.238", "Si 5.677 11.528 25.608", "Si 7.597 7.681 26.970", "Si 7.585 9.603 28.342", "Si 1.822 5.759 29.671", "Si 1.798 7.665 31.053", "Si 3.702 3.836 32.450", "Si 1.869 5.760 18.788", "Si 1.858 7.684 20.151", "Si 3.778 3.832 21.516", "Si 3.766 5.756 22.881", "Si 5.689 1.903 24.242", "Si 5.678 3.827 25.604", "Si 7.593 11.529 26.979", "Si -0.123 1.902 28.351", "Si 1.815 9.596 29.697", "Si 1.809 11.521 31.060", "Si 3.710 7.674 32.424", "Si 1.869 9.609 18.787", "Si 1.858 11.534 20.149", "Si 3.777 7.682 21.517", "Si 3.766 9.609 22.879", "Si 5.690 5.754 24.241", "Si 5.682 7.683 25.598", "Si -0.106 3.823 26.976", "Si -0.115 5.753 28.330", "Si 1.810 1.901 29.699", "Si 1.816 3.844 31.034", "Si 3.704 -0.028 32.471", "Si 5.718 1.911 18.786", "Si 5.707 3.834 20.152", "Si 7.629 11.533 21.511", "Si 7.617 1.905 22.878", "Si 1.835 9.609 24.242", "Si 1.825 11.530 25.615", "Si 3.749 7.683 26.949", "Si 3.739 9.591 28.330", "Si 5.645 5.757 29.681", "Si 5.648 7.659 31.071", "Si 7.579 3.880 32.362", "Si 5.718 5.760 18.789", "Si 5.707 7.684 20.153", "Si 7.629 3.831 21.514", "Si 7.617 5.755 22.877", "Si 1.837 1.903 24.245", "Si 1.824 3.825 25.610", "Si 3.751 11.525 26.976", "Si 3.740 1.901 28.340", "Si 5.652 9.587 29.705", "Si 5.627 11.499 31.080", "Si 7.579 7.636 32.431", "Si 5.718 9.609 18.788", "Si 5.706 11.534 20.150", "Si 7.629 7.682 21.515", "Si 7.617 9.610 22.875", "Si 1.836 5.752 24.245", "Si 1.822 7.682 25.600", "Si 3.751 3.822 26.967", "Si 3.740 5.762 28.306", "Si 5.648 1.897 29.728", "Si 5.623 3.853 31.061", "Si 7.574 11.483 32.401", "Si 3.672 5.776 33.814", "Si 5.764 1.944 35.087", "Si 5.641 3.832 36.544", "Si -0.071 10.895 37.953", "Si 3.663 9.567 33.822", "Si 5.603 5.744 35.145", "Si 5.579 7.689 36.488", "Si 7.470 4.460 37.968", "Si 3.724 1.915 33.834", "Si 5.629 9.586 35.110", "Si 5.844 -0.012 36.394", "N 0.722 7.574 38.228", "Si -0.123 5.727 33.838", "Si 1.687 1.919 35.073", "Si 1.770 3.758 36.557", "Si 3.760 0.578 37.175", "Si 7.570 9.553 33.784", "Si 1.785 5.724 35.270", "Si 1.766 7.589 36.774", "Si 3.776 2.870 37.672", "Si 7.572 1.933 33.630", "Si 1.741 9.477 35.232", "Si 1.640 -0.036 36.388", "Si 3.779 7.674 37.970", "Ti 1.724 3.381 39.202", "Ti 4.763 9.091 40.050", "Si 3.219 7.171 40.563", "Si 3.280 5.370 38.950", "Si 2.497 4.336 41.373", "Ti 2.487 0.522 42.937", "Ti 5.592 6.346 43.829", "Si 4.069 4.381 44.211", "Si 4.755 5.322 41.673", "Si 4.019 2.475 42.599", "Ti 5.514 0.406 39.179", "Ti 0.914 6.246 39.881", "Si 7.071 4.358 40.516", "Si 7.109 2.319 39.053", "Si 6.331 1.395 41.388", "Ti 6.338 9.161 42.937", "Ti 1.737 3.460 43.829", "Si 0.216 1.491 44.211", "Si 0.873 2.437 41.676", "Si 0.147 11.136 42.593", "Ti 1.675 9.055 39.283", "Ti 4.786 3.397 40.045", "Si 3.221 1.480 40.459", "Si 3.208 11.008 39.164", "Si 2.458 10.059 41.457", "Ti 2.492 6.284 42.970", "Ti 5.586 0.561 43.847", "Si 4.053 10.165 44.230", "Si 4.728 11.067 41.675", "Si 4.009 8.258 42.637", "Ti 5.590 6.258 39.150", "Ti 0.919 0.458 40.117", "Si 7.112 10.001 40.450", "Si 6.940 8.574 38.325", "Si 6.330 7.230 41.310", "Ti 6.339 3.396 42.944", "Ti 1.735 9.211 43.848", "Si 0.201 7.274 44.225", "Si 0.892 8.150 41.658", "Si 0.164 5.379 42.643", "Si 3.309 1.536 45.105", "Ti 3.313 9.281 46.695", "Ti 6.420 3.548 47.591", "Si 4.888 1.594 47.960", "Si 5.587 2.528 45.430", "Si 4.843 11.239 46.344", "Si 4.140 10.292 48.866", "Ti 4.129 6.483 50.447", "Ti 7.248 0.753 51.346", "Si 5.720 10.344 51.709", "Si 6.424 11.287 49.177", "Si 5.665 8.439 50.101", "Si 4.971 7.536 52.580", "Ti 4.974 3.731 54.163", "Si 7.246 8.537 52.907", "Si 6.501 5.692 53.809", "Si 7.159 10.190 45.109", "Ti 7.162 6.389 46.695", "Ti 2.570 0.662 47.589", "Si 1.038 10.257 47.960", "Si 1.727 11.195 45.425", "Si 0.993 8.351 46.349", "Si 0.291 7.403 48.865", "Ti 0.280 3.594 50.445", "Ti 3.400 9.413 51.349", "Si 1.870 7.458 51.707", "Si 2.573 8.405 49.176", "Si 1.813 5.554 50.100", "Si 1.121 4.649 52.580", "Ti 1.124 0.843 54.163", "Si 3.396 5.649 52.907", "Si 2.651 2.805 53.809", "Si 3.314 7.306 45.126", "Ti 3.314 3.502 46.693", "Ti 6.419 9.322 47.595", "Si 4.887 7.365 47.962", "Si 5.581 8.299 45.437", "Si 4.841 5.463 46.338", "Si 4.141 4.516 48.864", "Ti 4.129 0.709 50.446", "Ti 7.248 6.528 51.348", "Si 5.720 4.569 51.710", "Si 6.422 5.515 49.177", "Si 5.665 2.665 50.102", "Si 4.971 1.762 52.580", "Ti 4.974 9.505 54.163", "Si 7.246 2.762 52.907", "Si 6.501 11.466 53.809", "Si 7.159 4.422 45.110", "Ti 7.162 0.615 46.685", "Ti 2.571 6.432 47.596", "Si 1.038 4.477 47.961", "Si 1.737 5.411 45.438", "Si 0.990 2.581 46.337", "Si 0.292 1.628 48.860", "Ti 0.280 9.370 50.445", "Ti 3.400 3.639 51.347", "Si 1.870 1.684 51.709", "Si 2.573 2.628 49.175", "Si 1.816 11.326 50.102", "Si 1.121 10.423 52.580", "Ti 1.124 6.618 54.163", "Si 3.396 11.424 52.907", "Si 2.651 8.579 53.809"]}, "notes_on_the_results": {"warnings": ["In r²SCAN a site about halfway to the interior of Si differs from the like site there by −0.14 eV, so that reference depends on its depth or its neighbours.", "Inside Si, r²SCAN puts N 0.14 eV lower as an interstitial, so the main value from there isn't counted from its lowest site.", "Inside C54-TiSi₂, r²SCAN puts N 0.81 eV lower as an interstitial, so the main value from there isn't counted from its lowest site."]}, "run_times": ["r²SCAN relaxation in our DFT code, 56 runs (254 to 255 atoms): 320 to 1,461 s each on 16 vCPUs (AMD EPYC).", "search of the dopant's sites with the learned potential PET-MAD (254 atoms): 1,073 s on 16 vCPUs (Intel Xeon).", "r²SCAN single point in our DFT code, 18 runs (2 to 255 atoms): 3 to 870 s each on 16 vCPUs (AMD EPYC).", "r²SCAN single point in our DFT code, 13 runs (254 to 255 atoms): 382 to 580 s each on 32 vCPUs (AMD EPYC).", "run in our DFT code that needed a larger machine, 2 runs (254 to 255 atoms): 673 to 837 s each on 16 vCPUs (AMD EPYC).", "r²SCAN relaxation in our DFT code, 3 runs (254 to 255 atoms): 475 to 652 s each on 32 vCPUs (AMD EPYC).", "run in our DFT code that needed a larger machine, 3 runs (254 to 255 atoms): 741 to 1,457 s each on 60 vCPUs (AMD EPYC, Intel Xeon).", "r²SCAN single point in our DFT code, 3 runs (254 to 255 atoms): 568 to 881 s each on 60 vCPUs (AMD EPYC).", "HSE06 single point in our DFT code, 11 runs (254 to 255 atoms): 113 to 450 s each on 32 vCPUs (AMD EPYC).", "run in our DFT code that needed a larger machine, 2 runs (254 atoms): 710 to 714 s each on 32 vCPUs (AMD EPYC).", "HSE06 single point in our DFT code, 2 runs (254 atoms): 483 to 669 s each on 60 vCPUs (AMD EPYC).", "HSE06 single point in our DFT code (2 atoms): 7 s on 16 vCPUs (AMD EPYC).", "r²SCAN band edges of a bulk crystal in our DFT code, 2 runs (2 atoms): 5 s each on 16 vCPUs (AMD EPYC).", "HSE06 band edges of a bulk crystal in our DFT code (2 atoms): 7 s on 16 vCPUs (AMD EPYC)."]}